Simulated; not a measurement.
{"formula": "YFeBN", "space_group": "P4/nmm", "property": "altermagnetism and spin splitting", "method": {"name": "r²SCAN", "program": "dft", "known_error": "Its classing of a given order agreed with a second analysis for all 137 antiferromagnets in our tests, so it is as sure as the calculated order and structure."}, "notes": ["The remaining notes are on the crystal's structure and ground state.", "r²SCAN can give a metal moments that are too large, or that the real one lacks, and can choose the wrong order."], "values": {"is_altermagnet": false, "largest_spin_moment_within_a_sphere_μB": 1.94}, "structure": {"origin_choice": 2, "cell": {"a": 3.445, "c": 7.796}, "sites": [["Y", "2c", 0.25, 0.25, 0.334], ["Fe", "2a", 0.75, 0.25, 0], ["B", "2c", 0.25, 0.25, 0.8277], ["N", "2c", 0.25, 0.25, 0.6396]], "relaxed_in": "r²SCAN", "starting_structure": "a calculated one from the Alexandria database"}, "ground_state": {"method": "r²SCAN", "program": "dft", "energy_above_hull_meV_per_atom": 41, "magnetic_order": "antiferromagnetic"}, "notes_on_the_results": {"notes": ["In the calculated order, spins are parallel out to 7.70 Å, and opposed in all of the Fe–Fe pairs at 7.80 Å and in all at 8.17 Å. The real crystal's pattern can be another.", "It isn't an altermagnet, since a translation takes one spin's atoms to the other's, which makes the two spins' bands the same at every k-point. None of the orders that were searched is one."]}}